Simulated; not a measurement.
{"formula": "Zr4C2AsS", "space_group": "P-6m2", "property": "electric field gradients and quadrupole couplings", "method": {"name": "r²SCAN", "program": "dft", "known_error": "In our tests on 74 crystals, 83 quadrupole couplings of various elements lay typically 10% from the measured ones, and within 25% four times in five, though small ones can be far off."}, "notes": ["The gradients are for atoms at rest. Vzz is the tensor's principal value of largest size. A coupling is the size of eQVzz/h, for the isotope's tabulated quadrupole moment Q (Stone, IAEA, INDC(NDS)-0833, 2021). A site's number counts its element's sites in the structure's order.", "At Zr1, Zr2, C and S, a coarser mesh of k-points may change the gradient by up to a quarter, or by 0.04 × 10²¹ V/m² where it is small."], "values": {"sites": {"Zr1": {"Vzz_1e21_V_per_m2": 0.51, "asymmetry": 0.0, "isotope": "91Zr", "quadrupole_coupling_size_MHz": 2.17, "highest_NQR_line_MHz": 0.651}, "Zr2": {"Vzz_1e21_V_per_m2": -0.48, "asymmetry": 0.0, "isotope": "91Zr", "quadrupole_coupling_size_MHz": 2.03, "highest_NQR_line_MHz": 0.61}, "C": {"Vzz_1e21_V_per_m2": 0.29, "asymmetry": 0.0}, "As": {"Vzz_1e21_V_per_m2": -3.44, "asymmetry": 0.0, "Vzz_axis": "along c", "isotope": "75As", "quadrupole_coupling_size_MHz": 25.9, "highest_NQR_line_MHz": 12.9}, "S": {"Vzz_1e21_V_per_m2": 2.12, "asymmetry": 0.0, "isotope": "33S", "quadrupole_coupling_size_MHz": 3.55, "highest_NQR_line_MHz": 1.77}}}, "structure": {"cell": {"a": 3.455, "c": 12.382}, "sites": [["Zr", "2g", 0, 0, 0.3533], ["Zr", "2h", "1/3", "2/3", 0.1531], ["C", "2i", "2/3", "1/3", 0.2549], ["As", "1a", 0, 0, 0], ["S", "1d", "1/3", "2/3", 0.5]], "relaxed_in": "r²SCAN", "starting_structure": "a calculated one from the Open Quantum Materials Database"}, "ground_state": {"method": "r²SCAN", "program": "dft", "energy_above_hull_meV_per_atom": 24, "magnetic_order": "none"}, "notes_on_the_results": {"notes": ["By Löwdin's projections, As's p orbital along the axis of Vzz holds 1.34 electrons, and the two across it 1.27 each on average. These counts move charge from anions to cations, so they compare only between sites with like neighbours, and to about 0.03 electron. In our tests an imbalance of under 0.2 electron followed the gradient poorly."]}, "run_times": {"this_property": ["r²SCAN single point with electric field gradients (8 atoms, 4,032 k-points): 14 s on 16 vCPUs (AMD EPYC).", "r²SCAN single point with electric field gradients (8 atoms, 1,944 k-points): 33 s on 4 vCPUs (AMD EPYC).", "r²SCAN single point (8 atoms, 784 k-points): 21 s on 4 vCPUs (AMD EPYC).", "Together these used 7.3 vCPU-minutes."]}}